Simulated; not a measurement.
{"formula": "CoO2", "space_group": "C2/m", "property": "magnetocrystalline anisotropy and orbital moments", "method": {"name": "r²SCAN with spin–orbit coupling, by second variation with a local stand-in for r²SCAN's exchange–correlation kernel in the spins' response", "program": "dft", "known_error": "Our tests hardly cover such a crystal, and so don't give its error."}, "notes": ["Orbital moments are means over a site's atoms, within atomic spheres, in second variation, and positive where parallel to the atom's spin.", "The finest k-mesh has 2,160 points, with 46 empty bands and a smearing of 0.05 eV.", "The anisotropy is for 0 K, and includes the dipolar energy. We haven't tested the orbital moments against measurements.", "The remaining notes are on the crystal's structure and ground state.", "In our tests on oxides, the gap in r²SCAN with a U missed measured ones by 0.5 eV on average, and was about as often too wide as too narrow.", "r²SCAN+U+rVV10 can choose the wrong magnetic order, or give one to a crystal that really has none."], "caution": "Some of these results are doubtful; see the notes after them.", "values": {"anisotropy_constant_MJ_per_m3": 0.62, "anisotropy_energy_meV_per_magnetic_atom": 0.12, "easy_axis": "[1 0 −0.63]", "hard_axis": "b", "direction_is_clear_of_the_known_error": null, "orbital_moments_μB": {"spins along [1 0 −0.63]": {"Co": 0.069, "O": 0.003}, "spins along [1 0 0.99]": {"Co": 0.01, "O": 0.001}}}, "structure": {"cell": {"a": 4.895, "b": 2.783, "c": 5.425, "beta": 126.36}, "sites": [["Co", "2a", 0, 0, 0], ["O", "4i", 0.4726, 0, 0.2129]], "relaxed_in": "r²SCAN+U+rVV10 (U = 2.3 eV on Co)", "starting_structure": "a calculated one from the Materials Project"}, "ground_state": {"method": "r²SCAN+U+rVV10", "program": "dft", "energy_above_hull_meV_per_atom": 200, "magnetic_order": "antiferromagnetic"}, "notes_on_the_results": {"notes": ["In the calculated order, spins are parallel out to 2.78 Å, and opposed in all of the Co–Co pairs at 2.82 Å. The real crystal's pattern can be another.", "These values may be far off, even in sign, since it is an insulator whose Co has 3 of one spin's d orbitals, and 2 of the other's, over 80% full.", "Spin–orbit coupling is added to the collinear state by second variation. In r²SCAN the spin moments within atomic spheres are Co ±0.89, O ±0.06 μB. This calculation leaves out the U, so its moments and gap differ from the ground state's. Without spin–orbit coupling, and on a rough k-mesh, the gap is about 0.3 eV.", "The easiest direction comes out as [1 0 −0.63]. Spins along [1 0 0.99] cost 0.115 meV per magnetic atom more, and along b, the hardest, 0.239. The barrier between the first two is K = 0.62 MJ/m³. In our tests on insulators semilocal functionals have missed by as much as this K, so which direction is easiest is in some doubt.", "In meV per magnetic atom, the energy along [1 0 0.99] less that along [1 0 −0.63] is made of +0.120 from spin–orbit coupling in second variation and −0.005 from the dipolar fields of every atom's moment, an anion's too (without a sample's shape). Half the change in each element's spin–orbit energy is Co +0.137, O −0.010. That splits what two elements cause together equally between them, and would add up to the first part if second order were exact.", "The DFT code's own check of how the spins respond is poor here, so second variation may be far off a self-consistent result.", "The remaining notes are on the crystal's structure and ground state.", "The crystal's relaxation moved far from the starting structure.", "The crystal's structure is within 0.1 Å of space group R-3m.", "Another structure of this formula, one from our own calculations in space group Pnnm, lies 85 meV per atom below the crystal.", "Another structure of this formula, in space group C2/m, lies 52 meV per atom below the crystal."]}, "run_times": {"this_property": ["r²SCAN single point with force-theorem magnetic anisotropy, 2 runs (6 atoms, spin-polarised): 47 s (192 k-points) and 48 s (270 k-points) on 4 vCPUs (AMD EPYC).", "r²SCAN single point with force-theorem magnetic anisotropy (6 atoms, 270 k-points, 2,160-point k-mesh for the non-self-consistent bands, spin-polarised): 42 s on 16 vCPUs (AMD EPYC).", "pymatgen, Ewald sums of magnetic dipoles: 1 s on 4 vCPUs (AMD EPYC).", "Together these used 18 vCPU-minutes."]}}